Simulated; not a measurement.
{"formula": "Cs2MgCl4", "space_group": "Pnma", "property": "surface energy and band edges", "of": {"face": "(1 0 1)", "termination": "half a plane of Cl, with half a plane of Cl at 1.54 Å and CsMg at 1.99 Å beneath it as cut"}, "method": {"name": "r²SCAN+rVV10 on a slab, with HSE06 for the band edges that are marked so", "program": "dft", "known_error": "In our tests on ten faces, ionisation energies were on average 0.4 eV off in HSE06 and 0.8 in r²SCAN, and up to 1.1 and 1.7 too low (MgO), and seven faces' affinities 0.3 and 0.4 eV off on average, and up to 0.9 and 1.2; the surface energy is untested."}, "notes": ["The band edges are the crystal's own, and leave out the face's states in the gap.", "The cut isn't flat, but goes round some atoms.", "The cut breaks 18.4 Cs–Cl (3.45 to 4.20 Å) bonds per nm², for the two new faces together.", "The slab is bare and stoichiometric. A learned potential (PET-OMat) chose its cut and starting positions, from which r²SCAN+rVV10 relaxed it, with its middle held. A reconstruction may have been missed.", "The remaining notes are on the crystal's structure and ground state.", "A real form can lie above another if it is made at high pressure or temperature. DFT can also misrank two forms, as r²SCAN puts rutile above anatase, and hcp Co above bcc.", "The gap of a halide in r²SCAN+rVV10 is typically 25 to 35% too narrow, by our tests."], "caution": "The crystal's structure or ground state is in some doubt; see the notes after the results.", "structure": {"cell": {"a": 9.783, "b": 7.346, "c": 12.96}, "sites": [["Cs", "4c", 0.0234, 0.25, 0.1749], ["Cs", "4c", 0.3628, 0.25, 0.9046], ["Mg", "4c", 0.2673, 0.25, 0.5776], ["Cl", "4c", 0.0032, 0.25, 0.9015], ["Cl", "4c", 0.1881, 0.25, 0.4087], ["Cl", "8d", 0.1722, -0.0049, 0.6534]], "relaxed_in": "r²SCAN+rVV10", "starting_structure": "a measured one from the Crystallography Open Database", "slab": {"atoms": 84, "thickness_A": 23.4, "surface_cell": {"a": 7.35, "b": 16.24, "gamma": 90.0}}}, "values": {"surface_energy_J_per_m2": 0.26, "ionisation_energy_eV": 7.58, "electron_affinity_eV": 1.8, "ionisation_energy_hse06_eV": 8.17, "electron_affinity_hse06_eV": 1.66, "gap_at_face_eV": 5.05, "filled_surface_states_above_valence_top_eV": 0.73, "tensile_surface_stress_averaged_over_directions_N_per_m": -0.1, "outer_atoms_move_out_from_slab_middle_A": {"Cl": -0.16}}, "ground_state": {"method": "r²SCAN+rVV10", "program": "dft", "energy_above_hull_meV_per_atom": 30, "magnetic_order": "none"}, "notes_on_the_results": {"notes": ["Another cut of this face gives 0.24 J/m².", "The remaining notes are on the crystal's structure and ground state.", "Another structure of this formula, one built by analogy with a form of Cs₂CaCl₄, in space group I4/mmm, lies 28 meV per atom below the crystal."]}, "run_times": {"this_property": ["The learned potential PET-OMat, first guess at the structure, which DFT may not use (28 atoms): 15 s on 4 vCPUs (AMD EPYC).", "The learned potential PET-OMat, screening and relaxations of candidate slabs, 3 runs (at most 128 atoms): from 1.9 min (1 face) to 11 min (13 faces) on 16 vCPUs, summing to 17 min.", "r²SCAN+rVV10 relaxation in a fixed cell, 10 runs (cell with vacuum): from 27 s (56 atoms, 6 k-points, 5 steps) to 1.7 min (84 atoms, 6 k-points, 6 steps) on 16 vCPUs (AMD EPYC), summing to 8.1 min.", "r²SCAN+rVV10 single point, 15 runs: from 9 s (28 atoms, 24 k-points) to 54 s (84 atoms, 6 k-points, cell with vacuum) on 16 vCPUs, summing to 7.2 min.", "r²SCAN+rVV10 single point, 3 runs (28 atoms): from 21 s (18 k-points) to 36 s (4 k-points, cell with vacuum) on 4 vCPUs (AMD EPYC), summing to 80 s.", "r²SCAN+rVV10 single point with band energies, 5 runs (bands at 14 k-points, cell with vacuum): from 83 s (56 atoms, 9 k-points) to 3.0 min (84 atoms, 6 k-points) on 16 vCPUs, summing to 9.4 min.", "r²SCAN+rVV10 single point with band energies, 2 runs (28 atoms, bands at 1 k-point): 14 s (8 k-points) and 19 s (12 k-points) on 4 vCPUs (AMD EPYC).", "HSE06 single point with band energies (28 atoms, 8 k-points, bands at 2 k-points): 33 s on 32 vCPUs (AMD EPYC).", "HSE06 single point, 5 runs (cell with vacuum): from 42 s (28 atoms, 4 k-points) to 98 s (56 atoms, 2 k-points) on 16 vCPUs, summing to 5.9 min.", "Together these used 13 vCPU-hours.", "These runs were for 5 cuts of its faces together."]}}